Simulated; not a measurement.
{"formula": "C19H16N2O2S", "space_group": "P-1", "property": "effective masses", "method": {"name": "r²SCAN+rVV10 without spin–orbit coupling or phonons, as the bare bands' conductivity masses, averaged over each edge's carriers at 300 K", "program": "The DFT code and BoltzTraP2 26.3.1"}, "notes": ["A carrier's mass is the harmonic mean over directions.", "The distance to the next band is the least at one k-point, among the states within 0.1 eV of the edge.", "A density-of-states mass gives the effective density of states at 300 K, and can lie under the conductivity mass where a band isn't parabolic.", "Values are capped at 50 mₑ. A heavier mass is only rough, and the interpolation's noise can make it far too light.", "Coordinates of k are in the reciprocal axes of the conventional cell.", "The remaining notes are on the crystal's structure and ground state.", "In a crystal of molecules, the gap in r²SCAN+rVV10 was typically 35 to 45% narrower than by G₀W₀ in our tests."], "structure": {"cell": {"a": 7.32, "b": 10.321, "c": 12.069, "alpha": 110.39, "beta": 96.89, "gamma": 112.24}, "sites": [["C", "2i", 0.0149, 0.3681, 0.3073], ["C", "2i", 0.0231, 0.9264, 0.7451], ["C", "2i", 0.0523, 0.1452, 0.1807], ["C", "2i", 0.062, 0.705, 0.6202], ["C", "2i", 0.0713, 0.293, 0.2063], ["C", "2i", 0.0829, 0.8545, 0.6453], ["C", "2i", 0.1602, 0.923, 0.5634], ["C", "2i", 0.1978, 0.297, 0.0345], ["C", "2i", 0.199, 0.7347, 0.2009], ["C", "2i", 0.2314, 0.6872, 0.0856], ["C", "2i", 0.2555, 0.944, 0.4025], ["C", "2i", 0.2854, 0.8927, 0.2809], ["C", "2i", 0.3161, 0.2245, 0.6914], ["C", "2i", 0.3176, 0.0928, 0.4884], ["C", "2i", 0.358, 0.4779, 0.6911], ["C", "2i", 0.3489, 0.7953, 0.0469], ["C", "2i", 0.4044, 0.0003, 0.241], ["C", "2i", 0.4401, 0.3585, 0.6633], ["C", "2i", 0.4366, 0.9522, 0.1258], ["H", "2i", 0.0319, 0.4836, 0.3269], ["H", "2i", 0.0348, 0.04, 0.7656], ["H", "2i", 0.0607, 0.1974, 0.9639], ["H", "2i", 0.0987, 0.0858, 0.1048], ["H", "2i", 0.1101, 0.6484, 0.5438], ["H", "2i", 0.1059, 0.6501, 0.2302], ["H", "2i", 0.1638, 0.5648, 0.025], ["H", "2i", 0.2055, 0.429, 0.6276], ["H", "2i", 0.2641, 0.3814, -0.0015], ["H", "2i", 0.3114, 0.2598, 0.0598], ["H", "2i", 0.3466, 0.5113, 0.7855], ["H", "2i", 0.3716, 0.7569, 0.9561], ["H", "2i", 0.4027, 0.5889, 0.2767], ["H", "2i", 0.4623, 0.5806, 0.6833], ["H", "2i", 0.4769, 0.1232, 0.3012], ["H", "2i", 0.4656, 0.9617, 0.9006], ["O", "2i", 0.1438, 0.3723, 0.1396], ["O", "2i", 0.2794, 0.2437, 0.7889], ["N", "2i", 0.158, 0.8424, 0.4513], ["N", "2i", 0.257, 0.0821, 0.591], ["S", "2i", 0.4463, 0.28, 0.5038]], "relaxed_in": "r²SCAN+rVV10", "starting_structure": "a measured one from the Crystallography Open Database"}, "values": {"electron_mass_mₑ": 42, "electron_masses_by_direction_mₑ": {"at 19° from [110]": 22, "at 23° from the normal to the bc plane": "over 50", "at 16° from [011]": "over 50"}, "electron_density_of_states_mass_mₑ": 14, "effective_density_of_conduction_states_at_300_K_per_cm3": 1.4e+21, "conduction_bottom_at": "zone-boundary point k = (0.5, −0.5, 0.5)", "distance_to_the_next_conduction_band_eV": 0.13, "hole_mass_mₑ": 5.5, "hole_masses_by_direction_mₑ": {"at 22° from the normal to the bc plane": 2.6, "at 11° from b": 6.9, "at 4° from the normal to the ab plane": 43}, "hole_density_of_states_mass_mₑ": 4.6, "effective_density_of_valence_states_at_300_K_per_cm3": 2.5e+20, "valence_top_at": "zone-boundary point k = (0.5, −0.5, 0)", "distance_to_the_next_valence_band_eV": 0.11}, "ground_state": {"method": "r²SCAN+rVV10", "program": "dft", "energy_above_hull_meV_per_atom": 213, "magnetic_order": "none"}, "notes_on_the_results": {"notes": ["Electrons, whose edge lies at the zone-boundary point k = (0.5, −0.5, 0.5): 21.6 mₑ at 19° from [110], 58 at 23° from the normal to the bc plane and 120 at 16° from [011], with a harmonic mean of 41.7. Their density-of-states mass, with all bands and valleys, is 14.3 mₑ. At the edge's own wavevector, the next band lies 0.19 eV higher. Among the states within 0.1 eV of the edge, that vertical distance falls to about 0.13 eV.", "The remaining notes are on the crystal's structure and ground state.", "Its volume ends 8% smaller than in the measured structure from which it began. The calculation leaves out thermal and zero-point expansion."], "on_the_method": {"known_error": "We have no test on crystals of molecules or on bands as narrow as its electrons' and holes', whose masses depend strongly on the functional, and whose real carriers often hop as small polarons."}}, "run_times": {"this_property": ["r²SCAN+rVV10 single point with band energies, 6 runs (80 atoms, 18 k-points): from 18 s (bands at 1 k-point) to 3.4 min (bands at 320 k-points) on 16 vCPUs, summing to 7.9 min.", "BoltzTraP2, band interpolation and Boltzmann transport (80 atoms, 4 bands, 335 irreducible k-points): 5 s on 4 vCPUs (AMD EPYC).", "Together these used 2.1 vCPU-hours."]}}